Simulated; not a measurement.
{"formula": "K2Cr2TiS6", "space_group": "C2/m", "property": "magnetic ordering temperature, exchange couplings and magnons", "method": {"name": "r²SCAN fit to collinear orders' energies, with a classical Monte Carlo", "program": "The DFT code and UppASD 6.0.2", "known_error": "On insulators in our tests, it came within a quarter of the measured ordering temperature for 8 of 17, and was mostly too high."}, "notes": ["These values belong to the calculated collinear order, which may well not be the real one, and another order would have others.", "The couplings are from the energies of collinear orders, with the relaxed crystal held. 15 runs were made, in cells of up to 22 atoms. The k-meshes have 20 to 40 points. The order's distortion, which is averaged out of the structure, is left out of these runs too. It lowers the calculated order, so the model can understate that order's stability and its ordering temperature.", "The model leaves out anisotropy, which can hold a collinear order against a small gain.", "The Curie–Weiss temperature is much rougher than an ordering temperature, and can have the wrong sign where couplings compete.", "A coupling's neighbours are the number of such pairs that an atom of its first site has, on average.", "With the same couplings, quantum spins S would have mean-field and Curie–Weiss temperatures (S + 1)/S times as large as these classical ones.", "For Cr, Mn, Fe and Ni, r²SCAN's couplings are about 1.2 to 2.2 times too strong (judging by Alaei et al., arXiv:2504.15764). Classical spins order too low, which partly hides that in the temperature.", "The remaining notes are on the crystal's structure and ground state.", "r²SCAN can choose the wrong magnetic order, or give one to a crystal that really has none."], "caution": "Some of these results are doubtful; see the notes after them.", "structure": {"cell": {"a": 6.09, "b": 10.589, "c": 7.702, "beta": 105.32}, "sites": [["K", "4g", 0, 0.1654, 0], ["Cr", "4h", 0, 0.3321, 0.5], ["Ti", "2c", 0, 0, 0.5], ["S", "4i", 0.278, 0, 0.321], ["S", "8j", 0.2284, 0.1668, 0.6802]], "relaxed_in": "r²SCAN", "starting_structure": "a calculated one from the Alexandria database"}, "values": {"neel_temperature_K": null, "mean_field_temperature_K": null, "curie_weiss_temperature_K": 47, "model_keeps_the_order": false, "magnon_bandwidth_meV": null, "mean_spins_with_what_they_induce_μB": {"Cr": 3.0}, "chief_couplings": [{"pair": "Cr–Cr", "distance_Å": 3.51, "neighbours": 2, "spins": "half opposed", "J_meV": 4.9}, {"pair": "Cr–Cr", "distance_Å": 3.56, "neighbours": 1, "spins": "parallel", "J_meV": 7.4}, {"pair": "Cr–Cr", "distance_Å": 6.09, "neighbours": 2, "spins": "opposed", "J_meV": 0.45}, {"pair": "Cr–Cr", "distance_Å": 6.11, "neighbours": 4, "spins": "half opposed", "J_meV": 0.6}, {"pair": "Cr–Cr", "distance_Å": 7.03, "neighbours": 1, "spins": "opposed", "J_meV": -8.2}]}, "ground_state": {"method": "r²SCAN", "program": "dft", "energy_above_hull_meV_per_atom": 0, "magnetic_order": "antiferromagnetic", "kind_of_order_is_decided_in_this_method": false}, "notes_on_the_results": {"notes": ["They are fitted to E = −Σ J e·e over pairs of unit vectors, so a positive J favours parallel spins. There are 6 couplings, out to 7.7 Å, which take in those of longer bonds. Of the couplings, 1 is too small to tell from none, and taken as none. The fit has no separate term for one bond within that reach, at 7.05 Å, so its coupling is either missing or taken in by others. The fit misses the energies by 0.05 meV per spin, where those energies span 16 meV per spin.", "All of one atom's couplings add up to: Cr +14.7 meV. In such a sum each counts as positive where it favours this order. In the model, parallel spins lie 1.3 meV per spin above this order, with the structure held.", "Cooled in UppASD, the model ends in a spiral or canted state, 2.4 meV per spin below this order. That gain is 24.5% of the cooled state's energy. In that state the Cr–Cr pairs at 3.51 Å that are opposed in this order have a mean cosine of +0.54, and the Cr–Cr pairs at 3.51 Å that are parallel in this order have a mean cosine of +0.52.", "In a classical Monte Carlo (UppASD) the cooled state orders at 23 K, against 75 K in mean field. Since that state isn't the collinear order that was calculated, neither of its temperatures is given as a value. In one direction its order has next to no stiffness, since its layers or chains are hardly coupled or since couplings cancel, and a lone layer or chain of such spins never quite orders. So the Monte Carlo's figure is only an estimate: the temperature at which the order spreads across the finite sample that was simulated, or across one of its layers. Whether and where the real crystal orders would depend on its anisotropy and on quantum fluctuations, which are left out.", "The remaining notes are on the crystal's structure and ground state.", "In its magnetic order, a distortion shifts atoms by up to 0.01 Å, which is averaged out in the structure that is given.", "Without a U, the gap in r²SCAN of a compound with moments on an open d shell can be several times too narrow."]}, "run_times": {"this_property": ["r²SCAN single point, 10 runs (22 atoms, 24 k-points, spin-polarised): 6 to 24 s each on 16 vCPUs, summing to 2.2 min.", "r²SCAN single point, 5 runs (spin-polarised): from 20 s (11 atoms, 40 k-points) to 44 s (22 atoms, 20 k-points) on 4 vCPUs (Intel Xeon), summing to 2.8 min.", "UppASD, classical Heisenberg Monte Carlo temperature scan with the model's ground state (4 spins and 20 couplings per cell, supercells of some thousands of spins): 36 s on 16 vCPUs (AMD EPYC).", "Together these used 55 vCPU-minutes."]}}